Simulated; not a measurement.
{"formula": "SrS", "space_group": "Fm-3m", "property": "an insulator's band gap by Slater's half-occupation idea, a semilocal stand-in for GW", "method": {"name": "the DFT-1/2 method, starting from the crystal as relaxed in r²SCAN+rVV10", "program": "VASP 6.6.1; Quantum ESPRESSO 7.5 for the free atoms' tabulated potentials", "run_in": "PBEsol-1/2", "in_general": "Ferreira, Marques and Teles's method (2008) adds to PBEsol the change in an atom's potential on losing half an electron, cut off to give the widest gap. It is self-consistent, without spin–orbit coupling. Against Tran and Blaha's measured gaps (2017), ours average 0.3 eV too wide for 32 semiconductors (at worst 1.0), and too narrow for five wide-gap oxides (0.5), seven wide-gap halides (1.0), and copper(I) oxide and halides (0.9). Quantum ESPRESSO's atomic code gives that change in the potential, and VASP the levels. Our own scripts trim the change, add it to the PAW data, choose the shells and radii, and find the band edges.", "caveats": ["Its base functional and its rule for d shells were kept here partly because the alternatives overshot measured gaps further, and this crystal may have been among those compared."]}, "structure": {"cell": {"a": 6.017}, "sites": [["Sr", "4a", 0, 0, 0], ["S", "4b", 0.5, 0.5, 0.5]], "relaxed_in": "r²SCAN+rVV10", "starting_structure": "a measured one from the Crystallography Open Database"}, "values": {"band_gap_in_PBEsol-1/2_in_eV": 4.28, "excess_of_the_least_direct_gap_over_the_band_gap_in_PBEsol-1/2_in_eV": 0.33}, "notes_on_the_results": {"notes": ["Band gap in PBEsol-1/2, by VASP, on the structure that r²SCAN+rVV10 gave: 4.28 eV, indirect, from Γ to X. The least direct gap is 4.61 eV, at X.", "In plain PBEsol, the valence top's projection on the atoms' orbitals is 95% S p. Half an electron was taken from S 3p.", "The radius was scanned on a coarser k-mesh, where plain PBEsol gives a gap of 2.34 eV. With S 3p's potential cut off at 1.83, 2.14 and 2.51 Å, the gap is 4.18, 4.26 and 3.83 eV, so 2.03 Å was taken, at the peak of a curve through those.", "With the correction, the projection is 95% S p at the valence top, and 87% Sr d and 13% S d at the conduction bottom.", "Band gap in r²SCAN+rVV10 itself, by our DFT code in the ground state: 2.85 eV, indirect, from Γ to X."]}, "run_times": {"this_calculation": ["VASP, PBEsol-1/2 ground state and band-edge search, with the coarser runs that choose the correction (2 atoms, 6×6×6 k-mesh): 32 s on 16 vCPUs (AMD EPYC)."]}}